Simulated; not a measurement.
{"material": "amorphous Hf₃₇Al₃₃La₃₀ oxide", "nominal_atomic_percent": {"Al": 12.29, "Hf": 13.78, "La": 11.17, "O": 62.76}, "how_its_cells_were_made": "The learned potential PET-MAD-S 1.6 cooled 6 melts of about 102 atoms (starting temperature 4300 to 4500 K) at 94 to 99 K/ps, with its pressure corrected to DFT's, to 45% of their starting temperature, and then to 300 K in a few ps. VASP, in r²SCAN+rVV10 without spin, then relaxed each glass's atoms and volume at 0 K. Springs kept the hot anions from pairing. So fast a quench leaves more disorder than a real glass has, and the composition may really crystallise or unmix.", "cell": "Number 3 of 6. One cell's values scatter about the glass's.", "atoms_in_the_cell": {"Al": 13, "Hf": 14, "La": 11, "O": 64}, "structure": {"method": "A learned potential's quench, last relaxed in r²SCAN+rVV10 by our DFT code.", "cubic_cell_side_angstrom": 11.046, "positions_angstrom": {"Al": [[5.48, 3.72, 6.1], [7.53, 0.16, 3.19], [6.43, 1.09, 0.72], [0.38, 3.33, 0.62], [7.09, 0.1, 8.48], [7.87, 8.79, 1.96], [5.2, 8.17, 3.02], [8.46, 4.35, 7.34], [2.77, 8.96, 8.1], [0.67, 7.25, 8.12], [3.82, 3.11, 8.47], [7.86, 9.97, 10.68], [1.81, 1.69, 2.69]], "Hf": [[8.03, 7.62, 8.09], [8.41, 3.1, 2.15], [9.91, 8.9, 5.01], [8.88, 2.12, 9.99], [3.88, 0.35, 7.37], [9.88, 5.61, 10.0], [4.5, 6.16, 8.19], [1.22, 0.17, 5.53], [5.01, 3.03, 2.45], [11.04, 8.53, 10.82], [4.7, 8.58, 10.84], [2.09, 9.07, 2.68], [10.63, 5.78, 5.94], [0.36, 3.37, 8.14]], "La": [[9.14, 1.75, 5.47], [6.6, 5.76, 0.54], [3.09, 7.11, 5.19], [2.62, 3.26, 5.33], [10.53, 6.15, 2.35], [6.09, 9.41, 5.62], [7.38, 5.74, 4.27], [2.82, 0.38, 11.0], [2.78, 5.82, 1.01], [10.35, 0.06, 1.58], [10.67, 10.84, 8.45]], "O": [[7.92, 6.24, 9.6], [0.53, 1.74, 6.79], [1.37, 1.96, 1.0], [10.0, 3.84, 6.53], [7.64, 10.82, 1.37], [4.81, 4.41, 9.05], [0.33, 8.66, 1.76], [7.36, 2.58, 0.22], [0.33, 6.57, 0.06], [1.93, 11.03, 2.37], [2.68, 7.11, 7.69], [10.25, 10.66, 6.01], [9.03, 9.57, 3.27], [6.52, 0.21, 10.17], [4.71, 1.41, 1.03], [3.88, 9.25, 6.66], [6.68, 1.72, 2.57], [0.62, 10.45, 10.71], [2.11, 6.97, 2.95], [7.2, 3.73, 6.35], [6.79, 4.34, 2.41], [4.22, 6.84, 10.12], [3.89, 9.7, 9.3], [1.33, 5.27, 5.23], [8.6, 6.02, 6.85], [2.28, 3.7, 7.86], [0.13, 7.71, 6.49], [0.13, 5.57, 8.03], [9.06, 3.92, 8.93], [6.46, 9.41, 3.06], [5.51, 7.16, 4.45], [10.03, 7.64, 9.07], [7.92, 9.57, 8.82], [10.84, 1.86, 9.34], [3.14, 9.15, 0.88], [5.12, 3.62, 4.42], [0.93, 4.47, 1.82], [4.5, 4.44, 1.15], [9.78, 6.88, 4.47], [7.81, 7.04, 2.32], [3.12, 2.71, 3.1], [0.94, 9.44, 4.47], [9.1, 4.99, 0.71], [9.03, 1.35, 3.15], [9.16, 0.19, 10.41], [4.88, 7.29, 1.55], [6.05, 7.35, 7.79], [4.56, 2.5, 6.96], [8.28, 8.57, 6.19], [8.34, 1.3, 8.11], [6.66, 8.69, 0.22], [7.36, 0.25, 4.94], [0.41, 4.15, 10.13], [3.81, 8.97, 3.76], [1.87, 10.49, 7.49], [9.88, 2.47, 0.82], [9.19, 4.2, 3.62], [9.14, 8.91, 0.49], [5.83, 11.03, 7.34], [0.8, 1.64, 4.14], [1.31, 8.53, 9.13], [3.49, 1.49, 9.03], [3.11, 0.83, 5.58], [4.45, 5.2, 6.39]]}}, "density": {"method": "The volume that VASP's r²SCAN+rVV10 gave after the learned potential's quench.", "known_error": "It was 4% from the measured density (root mean square) in 45 oxide glasses and dense films.", "g_per_cm3": 6.65}, "thermal_conductivity": {"method": "Calculated by the harmonic theory of Allen and Feldman, in r²SCAN+rVV10 without spin, by our plane-wave PAW DFT code. That relaxed the cell's atoms again at its volume, to 0.003 eV/Å, and found its force constants by perturbation theory, at 500 eV and Γ. They were interpolated to 4×4×4 wavevectors, with the long-ranged forces of the Born charges. A mode's diffusivity sums its couplings to the others by the heat flux, and we gave that sum's delta function a Gaussian's standard deviation of 1.1 meV, which is four spacings of the lower half of the modes. The modes have Bose–Einstein statistics, and the structure is frozen at every temperature. Anharmonicity, the long free paths of sound waves, any electrons' heat and a film's interfaces are left out.", "known_error": "It usually reads low, and it failed its check on films. For about 55 bulk oxide glasses at room temperature, it gave a median 0.8 of the measured value, and 0.65 to 1.1 for eight in ten. About a quarter of those were measured as diffusivities, which we multiplied by our own heat capacities. For 19 oxide and nitride films the median was 0.8 too, but that range was 0.5 to 1.6, and it predicted the changes between one laboratory's films no better than assuming none. In–Zn and In–Ga–Zn oxides read 0.45 to 0.75, and no oxide of Hf or Zr could be checked. Other temperatures are nearly unchecked, and the cold values can be much lower still, as Si₃N₄'s was at 100 K.", "at_300_k_w_per_m_k": 0.741, "along_x_y_and_z_at_300_k_w_per_m_k": [0.716, 0.76, 0.747], "by_temperature_w_per_m_k": {"100 K": 0.366, "150 K": 0.505, "200 K": 0.61, "250 K": 0.686, "300 K": 0.741, "400 K": 0.81, "500 K": 0.848, "600 K": 0.871}}, "dielectric_response": {"method": "Perturbation theory in r²SCAN+rVV10 by our DFT code, on a shifted 2×2×2 mesh, with the ions' part from the harmonic modes at Γ. One soft mode can dominate that part in a cell.", "known_error": "These weren't themselves checked against measurements. In 356 oxide cells both constants were a median 2% above those of a method in VASP, whose static constant erred by about 25% against measured oxides. That one was 1.6 to 1.8 times too high for five of nine films with much La or Zr, and only 0.4 to 0.6 of the four highest measured constants, those of Nb₂O₅, SrTa₂O₆, LaLuO₃ and a bismuth borate.", "electronic_dielectric_constant": 3.82, "static_dielectric_constant": 18.0, "mean_born_charges_e": {"Al": 2.85, "Hf": 4.73, "La": 4.1, "O": -2.32}}, "run_times": ["r²SCAN+rVV10 relaxation, perturbation theory with a field and Allen–Feldman sums in our DFT code (102 atoms): 523 s on 16 vCPUs (AMD EPYC)."]}